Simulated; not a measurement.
{"formula": "Ba2GaGeAs", "space_group": "Pmmn", "property": "electric field gradients and quadrupole couplings", "method": {"name": "r²SCAN+rVV10", "program": "dft", "known_error": "These runs use's own PAW data, which differ from the ground state's."}, "notes": ["The gradients are for atoms at rest. Vzz is the tensor's principal value of largest size. A coupling is the size of eQVzz/h, for the isotope's tabulated quadrupole moment Q (Stone, IAEA, INDC(NDS)-0833, 2021)."], "caution": "Some of these results are doubtful; see the notes after them.", "values": {"sites": {"Ba": {"Vzz_1e21_V_per_m2": 2.1, "asymmetry": 0.7, "isotope": "137Ba", "quadrupole_coupling_size_MHz": 12.0, "highest_NQR_line_MHz": 6.46}, "Ga": {"Vzz_1e21_V_per_m2": 12.0, "asymmetry": 0.13, "isotope": "69Ga", "quadrupole_coupling_size_MHz": 49.7, "highest_NQR_line_MHz": 24.9}, "Ge": {"Vzz_1e21_V_per_m2": 6.11, "asymmetry": 0.45, "isotope": "73Ge", "quadrupole_coupling_size_MHz": 28.9, "highest_NQR_line_MHz": 4.75}, "As": {"Vzz_1e21_V_per_m2": 14.0, "asymmetry": 0.65, "Vzz_axis": "along c (towards a neighbouring Ga)", "isotope": "75As", "quadrupole_coupling_size_MHz": 106, "highest_NQR_line_MHz": 56.4}}}, "structure": {"origin_choice": 2, "cell": {"a": 4.398, "b": 8.691, "c": 8.17}, "sites": [["Ba", "4e", 0.25, 0.0155, 0.2243], ["Ga", "2a", 0.25, 0.25, 0.5903], ["Ge", "2b", 0.25, 0.75, 0.5649], ["As", "2a", 0.25, 0.25, 0.8901]], "relaxed_in": "r²SCAN+rVV10", "starting_structure": "a calculated one from the Alexandria database"}, "ground_state": {"method": "r²SCAN+rVV10", "program": "dft", "energy_above_hull_meV_per_atom": 44, "magnetic_order": "none"}, "notes_on_the_results": {"notes": ["By Löwdin's projections in the DFT code, As's p orbital along the axis of Vzz holds 1.14 electrons, and the two across it 1.38 each on average. These counts move charge from anions to cations, so they compare only between sites with like neighbours, and to about 0.03 electron. In our tests such counts followed large changes of a gradient, but not always those of about 10%.", "At Ba, Ga and Ge, a coarser mesh of k-points may change the gradient by up to a quarter, or by 0.04 × 10²¹ V/m² where it is small.", "The remaining notes are on the crystal's structure and ground state.", "The ground state's bands, in r²SCAN+rVV10, touch or overlap only slightly, and that functional can close a real gap."]}, "run_times": {"this_property": ["r²SCAN+rVV10 single point with electric field gradients (10 atoms, 1,274 k-points): 4.2 min on 4 vCPUs (Intel Xeon).", "r²SCAN+rVV10 single point with electric field gradients on a coarser k-mesh as a check (10 atoms, 648 k-points): 64 s on 4 vCPUs (Intel Xeon).", "r²SCAN+rVV10 single point (10 atoms, 144 k-points): 31 s on 4 vCPUs (AMD EPYC).", "Together these used 23 vCPU-minutes."]}}